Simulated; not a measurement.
{"formula": "Hf3Zr3GeSb2", "space_group": "P-62m", "property": "orbital make-up of the electronic states", "method": {"name": "r²SCAN, with Löwdin's projections of the states", "program": "our DFT code", "known_error": "In our tests on 61 crystals, our DFT code and VASP agreed within 0.05 eV on a centre and 1 point on a share nine times in ten, but another choice of orbitals often changes a share by 10 to 60% of itself, and typically moves a centre by 0.1 eV, or by 0.3 for an early metal's d and 0.7 for a metal's p."}, "notes": ["Our DFT code projects the states on free atoms' orbitals, made orthogonal by Löwdin's method, and our own script averages over energy, so counts and shares are approximate.", "A shell's centre is the mean energy of the middle 80% of its filled states, over all its element's atoms, and its marks are the means around their 10% and 90% points. Its count includes its share of the bonds, so a formally empty shell has one too.", "Energies are from the Fermi level, and states are counted down to −17 eV. A shell may have gaps between its marks, so its centre is a mean and needn't be a level. Weight in a distant band can pull a mark far out, and the centre too.", "Densities of states are of both spins, and are converged to about 5%, except beside narrow peaks and in dips. Those at the Fermi level are averaged over about 0.1 eV, so beside a steep edge they take in its tail.", "The rest of the states lies in shells that aren't named, such as most elements' outer s, or in no orbital, as between the atoms. Most metals' empty p shells aren't projected on, so their neighbours' counts and shares take in part of that weight.", "These states are calculated without spin–orbit coupling, which would split Hf 5d and Sb 5p."], "values": {"filled_shells": {"Hf 5d": {"electrons_per_atom": 3.2, "centre_eV": -2.11, "lower_mark_eV": -6.0, "upper_mark_eV": -0.7}, "Zr 4d": {"electrons_per_atom": 3.2, "centre_eV": -2.19, "lower_mark_eV": -5.7, "upper_mark_eV": -0.7}, "Ge 4s": {"electrons_per_atom": 1.3, "centre_eV": -9.54, "lower_mark_eV": -9.8, "upper_mark_eV": -7.7}, "Ge 4p": {"electrons_per_atom": 3.0, "centre_eV": -3.42, "lower_mark_eV": -4.9, "upper_mark_eV": -2.1}, "Sb 5s": {"electrons_per_atom": 1.4, "centre_eV": -10.78, "lower_mark_eV": -11.4, "upper_mark_eV": -8.7}, "Sb 5p": {"electrons_per_atom": 3.6, "centre_eV": -4.17, "lower_mark_eV": -5.8, "upper_mark_eV": -2.4}}, "states_at_the_fermi_level_per_eV_per_atom": 0.33, "mean_states_per_eV_per_atom_in_ranges_from_the_fermi_level": {"−1.5 to 0 eV": 0.73, "−0.3 to 0 eV": 0.29, "0 to 0.3 eV": 0.81, "0 to 1.5 eV": 0.71}, "shares_at_the_fermi_level_percent": {"Zr 4d": 48, "Hf 5d": 40, "Sb 5p": 4, "Ge 4p": 2, "the rest": 7}, "states_at_the_fermi_level_per_eV_per_atom_of_its_element": {"Hf 5d": 0.39, "Zr 4d": 0.47, "Ge 4s": 0.005, "Ge 4p": 0.053, "Sb 5s": 0.004, "Sb 5p": 0.054}}, "structure": {"cell": {"a": 7.549, "c": 3.92}, "sites": [["Hf", "3f", 0.3974, 0, 0], ["Zr", "3g", 0.754, 0, 0.5], ["Ge", "1a", 0, 0, 0], ["Sb", "2d", "1/3", "2/3", 0.5]], "relaxed_in": "r²SCAN", "starting_structure": "a calculated one from the Open Quantum Materials Database"}, "ground_state": {"method": "r²SCAN", "program": "our DFT code", "energy_above_hull_meV_per_atom": 96, "magnetic_order": "none"}, "notes_on_the_results": {"notes": ["Within 1.5 eV of the Fermi level the density of states, per eV and atom and averaged over about 0.1 eV, is highest (1.50) at −1.35 eV. It stays above half of that from −1.83 to −0.93 eV, which reaches beyond those 1.5 eV. Within 1.5 eV of the Fermi level it is lowest (0.25) at +1.10 eV.", "The remaining notes are on the crystal's structure and ground state.", "The crystal lies 96 meV per atom above another structure of this formula, one from OQMD in space group P-62m too but with its atoms arranged differently."]}, "run_times": {"this_property": ["Our DFT code, r²SCAN single point with density of states (9 atoms, 324 k-points, 1,700-point k-mesh for the density of states): 61 s on 16 vCPUs (Intel Xeon)."]}}